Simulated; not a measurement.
{"formula": "HfCu4Sn", "space_group": "F-43m", "property": "optical response and colour of a metal", "method": {"name": "r²SCAN", "program": "dft", "known_error": "In our tests on 21 metals, its reflectance near 633 nm missed the measured one by 4 percentage points in the median, but by 19 to 28 in copper, TiN and AuAl₂, and in an earlier test by 38 in VN."}, "notes": ["The spectrum is that of independent particles, without local fields or spin–orbit coupling. The free electrons' damping isn't calculated, but taken as 0.1 eV. The transitions between bands are smeared by 0.1 eV, and their lifetimes, which would smooth peaks and dips, are left out.", "A reflectance is a flat surface's at normal incidence, and the colour is that of its mirror reflection in daylight. They and ε are means over polarisations. The film is free-standing and has that mean ε, and the sunlight is AM1.5G. The sphere is far smaller than the wavelength, and a value for a range is a mean over photon energy.", "r²SCAN puts the filled d bands of Cu too high, so any transitions from them begin too low, in a true metal by some tenths of an eV.", "The lowest plasmon is taken as the first energy at which ε₁ rises through zero with an ε₂ under 2, or under 5 if that zero is sharp. The strongest peak of energy loss can lie far higher. Over 8 eV ε₁ often grazes zero, so the plasmon can be many eV wide, and another zero could have counted. Its energy hasn't been tested against measurement."], "structure": {"cell": {"a": 7.048}, "sites": [["Hf", "4a", 0, 0, 0], ["Cu", "16e", 0.6258, 0.6258, 0.6258], ["Sn", "4c", 0.25, 0.25, 0.25]], "relaxed_in": "r²SCAN", "starting_structure": "a calculated one from the Alexandria database"}, "values": {"unscreened_plasma_energy_of_free_electrons_eV": 3.96, "lowest_plasmon_eV": 15.18, "interband_onset_eV": null, "reflectance_percent": {"450 nm": 64, "550 nm": 69, "633 nm": 72, "650 nm": 73}, "permittivity_at_633_nm": {"ε1": -18, "ε2": 30}, "interband_ε2": {"0.5 eV": 58, "0.75 eV": 66, "1 eV": 48, "1.25 eV": 36, "1.5 eV": 51, "2 eV": 28, "3 eV": 11, "5 eV": 11}, "plasmonic_quality_−ε1/ε2_at_633_nm": 0.59, "colour_CIELAB": {"L*": 86, "a*": 0, "b*": 4, "C*": 4}, "sunlight_absorbed_by_an_opaque_piece_percent": 33, "daylight_through_a_10_nm_film_percent": 16, "absorption_of_a_small_sphere_in_water_um2_per_um3": {"400 to 700 nm": 14, "700 to 1350 nm": 3.2}, "mean_interband_ε2_from_800_to_2500_nm": 50}, "ground_state": {"method": "r²SCAN", "program": "dft", "energy_above_hull_meV_per_atom": 114, "magnetic_order": "none"}, "notes_on_the_results": {"notes": ["The mean ε₁ first rises through zero at 1.24 eV, but with an ε₂ of 37 that is too damped to count as a plasmon. The lowest zero that is sharp, or has little loss, is the plasmon at 15.18 eV.", "Up to 8 eV, the mean ε₂ of the transitions between bands has local peaks of 52 at 1.6 eV and 14 at 4.8 eV. It is already over 1 at 0.3 eV, the lowest energy that is looked at, so no onset is given. A clear window, in which it stays under 1 just above the plasmon, is looked for only where the plasmon lies under 5 eV.", "Between 0.5 and 5 eV, a small sphere of it in water absorbs with its most prominent peak at 4.39 eV, where its cross-section for each volume is 55 μm² per μm³ and ε is −1.4 + 8.0i. The sphere's plasmon needs ε₁ near −3.5 and a small ε₂."]}, "run_times": {"this_property": ["r²SCAN single point with independent-particle optics (6 atoms, 9×9×9 k-mesh, 92 bands, k·p interpolation between the k-points): 60 s on 4 vCPUs (Intel Xeon)."]}}